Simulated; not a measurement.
{"material": "amorphous SiO₂/largely crystalline HfO₂ with an oxide layer of 50% Ta and 50% Y, at 3.6×10¹⁴ cations/cm²", "family": "thinner and thicker dipole layers between amorphous silica and largely crystalline hafnia", "design": {"dopant": "Y", "codopant": "Ta", "share": 50, "cations": 4}, "added_cations_1e14_per_cm2": {"Ta": 1.81, "Y": 1.81}, "method": "Learned potentials made this structure. NEP89 quenched the two films, and PET-MAD relaxed them, and then, with every mass set to 25 u, melted the middle of the stack at 5000 K, held it at 3200 K for 4.5 ps, cooled it to 1400 K in 9 ps and then to 100 K, and relaxed it. r²SCAN at 500 eV (PAW, Γ point, dipole correction) then relaxed it for up to 12 steps, towards 0.12 eV/Å. Atoms tagged 0 stayed where the potentials put them, and those tagged 2 moved as one body. The undoped stacks' and crystalline oxides' values were calculated beforehand in the DFT code, with the same PAW files. A threshold shift is the vacuum step of a blank, which is the same stack with a layer of HfO₂, less this stack's. The blank's layer has as many cations as this one. What HSE06 adds to the blank is taken from a blank with eight. No cell was tested for whether bonds still join the silica to the hafnia.", "check_against_measurements": "At this dose the method failed its check. With La, Al and Y, mean shifts from the blank were 0.165 V off, where predicting no shift gives 0.166, though the three came out in the measured order. From the stack with no layer, which wasn't the check's zero, they were 0.05 V off. The measured values were interpolated or scaled from other doses, and the other elements and quantities are unchecked at this one. Measured with Ta alone, in other stacks: about +0.1 V from a cap of unknown dose (Sato et al., VLSI Symposium 2008). Measured with Y alone, in other stacks: −0.14 V for 0.1 nm of its oxide, and −0.22 V for 0.7 nm (Zheng et al., IEEE Transactions on Electron Devices, 2022).", "limits": "There is no silicon channel, gate metal or fixed charge, and the layer was put at the interface by hand. The potentials have no explicit long-range electrostatics. PET-MAD's energies favour large dipoles more than r²SCAN's do, so it probably exaggerates differences between layers. The slab's free faces can set its gap. The melt's height is fixed by an assumed volume for each oxide, which the added thickness mostly repeats.", "note": "This is one small glass. Its step scatters from glass to glass by 0.6 to 1.2 V, depending on the layer, so only the mean of many is a prediction. A state's shares are as the DFT code divides it among the atoms, and another division would give other shares.", "zero_of_the_shifts": "The blank only adds HfO₂ to HfO₂, which should shift nothing, yet its vacuum step lies 0.21 ± 0.05 V from that of the stack with no layer, for an unknown cause. So the zero of these shifts is unsure by about that much, and those from the blank were mostly more negative than the measured ones. This layer's mean shift is negative from the blank and positive from the stack with no layer, so the calculation doesn't show which way it moves a threshold.", "threshold_shift_of_all_cells_V": {"mean": -0.13, "standard_error": 0.082, "cells": 127, "mean_from_the_stack_with_no_layer": 0.084}, "r2SCAN": {"vacuum_step_hafnia_less_silica_eV": -1.837, "slab_gap_eV": 4.353, "highest_filled_state_shares": {"O": 0.95, "Si": 0.0, "Hf": 0.04, "Y": 0.0, "Ta": 0.0}, "lowest_empty_state_shares": {"O": 0.35, "Si": 0.0, "Hf": 0.22, "Y": 0.02, "Ta": 0.4}, "threshold_shift_V": 0.222, "largest_force_left_eV_per_angstrom": 0.062, "dopants": {"Ta": {"effective_coordination_number": 5.01, "oxygen_bond_angstrom": 1.951, "share_of_its_oxygens_on_Si": 0.0, "share_of_its_oxygens_on_Hf": 1.0}, "Y": {"effective_coordination_number": 4.54, "oxygen_bond_angstrom": 2.259, "share_of_its_oxygens_on_Si": 0.38, "share_of_its_oxygens_on_Hf": 0.75}}, "Si_O_Si_bridges": 45, "oxygens_on_one_Si": 6, "O_O_bonds": 0}, "structure_from_the_learned_potentials": {"cell_angstrom": [10.5, 10.5, 28.0], "elements": "O O Si O O O O Si O O O Si O O O Si O Si Si O O O O O O O Si O Si Si O O O Si O O Si O Si O Si O O O O Si O O Si O Si O O O O Si O O Si O O Si Si O O Si Si O Si Si O O O O Hf O O O O O O O O O Hf Hf O Hf Hf O O Hf O Hf O O O Hf O Hf Hf O O O O O O Hf Hf O O O Hf Hf O O Hf O Hf O O Hf O O O Hf O O O O Hf Hf O Hf O O O Hf O O O O Hf Hf O Y O Ta Y O O O O O O Ta", "tags": "100010011000011001001011001001101010111110011001111100111000010011110011221211122212221211122112112121212221221112121211222212211112221121112121111111111111", "positions_angstrom": [[6.422, 9.069, 9.877], [10.329, 9.98, 5.437], [3.38, 1.358, 6.14], [6.757, 5.049, 8.334], [0.904, 9.185, 9.752], [6.169, 8.656, 5.637], [4.841, 9.188, 7.819], [3.563, 8.645, 11.815], [3.627, 4.257, 11.997], [3.032, 5.545, 5.212], [8.821, 7.913, 5.513], [7.364, 7.682, 6.18], [7.902, 3.769, 6.365], [8.298, 7.405, 10.303], [3.406, 2.064, 10.539], [0.332, 0.782, 6.256], [10.494, 8.426, 7.545], [4.236, 2.057, 9.13], [10.331, 9.633, 8.635], [9.469, 2.91, 8.361], [9.248, 4.533, 10.593], [4.723, 3.605, 8.961], [5.526, 5.494, 10.688], [5.333, 0.865, 9.34], [10.488, 4.592, 6.657], [1.016, 7.548, 5.246], [10.15, 3.533, 9.693], [3.54, 8.05, 5.874], [9.413, 3.357, 6.801], [4.486, 5.669, 11.951], [10.388, 7.716, 11.803], [0.295, 0.471, 7.859], [10.431, 2.237, 10.656], [10.304, 8.426, 5.915], [4.393, 9.106, 13.139], [1.853, 0.997, 5.82], [0.646, 9.059, 11.339], [5.149, 5.924, 13.378], [3.874, 2.641, 12.0], [7.862, 3.634, 12.703], [9.696, 1.269, 11.77], [9.912, 2.078, 5.933], [6.963, 6.157, 5.877], [6.877, 3.242, 10.299], [0.893, 4.453, 9.131], [3.625, 4.202, 5.978], [1.872, 6.428, 7.378], [2.038, 9.152, 12.128], [7.749, 8.469, 9.232], [3.949, 9.334, 10.394], [5.991, 4.396, 9.593], [10.313, 1.585, 13.215], [3.558, 1.579, 7.747], [3.666, 2.724, 5.289], [5.482, 2.296, 12.285], [5.087, 9.755, 9.327], [2.919, 1.954, 13.143], [4.324, 0.111, 5.673], [2.386, 6.914, 5.894], [5.187, 4.408, 6.346], [7.48, 7.823, 7.78], [8.773, 7.507, 11.856], [4.714, 9.126, 6.218], [2.556, 3.998, 7.202], [8.055, 1.326, 11.665], [9.053, 4.647, 12.213], [7.024, 2.585, 11.774], [10.083, 10.231, 11.591], [6.7, 4.818, 6.723], [1.29, 4.928, 7.613], [8.504, 6.104, 12.589], [8.796, 9.71, 9.093], [6.383, 5.774, 22.724], [1.133, 8.528, 20.963], [1.578, 1.01, 18.142], [1.125, 5.8, 20.772], [1.048, 9.789, 17.313], [8.886, 5.152, 16.866], [0.015, 4.382, 12.854], [4.637, 8.53, 20.951], [4.636, 0.555, 20.766], [6.384, 0.524, 22.719], [8.024, 8.647, 12.712], [2.881, 5.776, 22.717], [9.886, 9.648, 21.26], [8.132, 1.811, 22.356], [6.478, 8.51, 15.31], [8.132, 7.06, 22.353], [9.928, 8.495, 17.458], [10.257, 1.894, 18.315], [5.104, 0.104, 16.834], [4.633, 1.813, 22.35], [4.632, 3.279, 20.961], [4.76, 0.867, 18.762], [6.387, 5.166, 18.998], [9.883, 8.213, 22.788], [8.227, 2.516, 17.005], [8.402, 0.968, 18.651], [6.381, 8.215, 22.775], [4.471, 5.875, 18.655], [4.633, 7.065, 22.345], [9.553, 9.83, 19.025], [6.381, 2.965, 22.785], [4.723, 2.422, 15.777], [1.129, 3.276, 20.96], [9.88, 5.771, 22.724], [8.139, 8.525, 20.963], [7.956, 9.498, 14.464], [9.878, 4.395, 21.253], [9.88, 2.963, 22.781], [4.189, 4.918, 16.906], [10.005, 7.035, 18.936], [8.292, 5.904, 18.654], [2.88, 4.396, 21.253], [7.758, 10.448, 17.028], [2.886, 8.214, 22.774], [2.672, 8.512, 17.434], [9.886, 0.522, 22.732], [1.025, 3.033, 13.81], [3.21, 8.938, 15.566], [2.881, 2.964, 22.78], [2.886, 9.647, 21.249], [8.139, 0.549, 20.775], [4.634, 5.8, 20.768], [7.874, 7.671, 17.753], [1.131, 1.811, 22.352], [2.888, 0.523, 22.717], [1.304, 4.145, 17.337], [6.198, 9.751, 19.167], [9.859, 4.493, 19.098], [6.562, 1.618, 16.258], [6.383, 4.396, 21.255], [8.13, 3.272, 20.96], [1.13, 7.062, 22.352], [3.021, 10.038, 18.902], [6.444, 1.843, 18.534], [8.13, 5.799, 20.771], [1.199, 5.826, 18.649], [4.768, 7.593, 17.353], [3.283, 2.17, 18.33], [1.129, 0.553, 20.771], [7.02, 0.792, 14.567], [6.39, 9.648, 21.25], [6.357, 8.87, 17.368], [2.82, 7.134, 18.927], [4.684, 7.5, 14.69], [2.165, 1.505, 16.193], [3.148, 3.414, 16.495], [3.675, 0.442, 14.808], [2.923, 4.677, 19.222], [10.371, 3.127, 15.4], [1.12, 7.243, 17.06], [3.567, 7.008, 11.654], [2.492, 3.988, 14.9], [9.402, 8.824, 15.559], [9.864, 3.581, 17.096]]}, "structure_after_r2SCAN": {"cell_angstrom": [10.5, 10.5, 28.0], "elements": "O O Si O O O O Si O O O Si O O O Si O Si Si O O O O O O O Si O Si Si O O O Si O O Si O Si O Si O O O O Si O O Si O Si O O O O Si O O Si O O Si Si O O Si Si O Si Si O O O O Hf O O O O O O O O O Hf Hf O Hf Hf O O Hf O Hf O O O Hf O Hf Hf O O O O O O Hf Hf O O O Hf Hf O O Hf O Hf O O Hf O O O Hf O O O O Hf Hf O Hf O O O Hf O O O O Hf Hf O Y O Ta Y O O O O O O Ta", "tags": "100010011000011001001011001001101010111110011001111100111000010011110011221211122212221211122112112121212221221112121211222212211112221121112121111111111111", "positions_angstrom": [[6.418, 9.061, 9.875], [10.329, 9.98, 5.437], [3.38, 1.358, 6.14], [6.757, 5.049, 8.334], [0.88, 9.229, 9.782], [6.169, 8.656, 5.637], [4.841, 9.188, 7.819], [3.594, 8.723, 11.749], [3.669, 4.347, 11.916], [3.032, 5.545, 5.212], [8.821, 7.913, 5.513], [7.364, 7.682, 6.18], [7.902, 3.769, 6.365], [8.343, 7.439, 10.297], [3.456, 2.067, 10.535], [0.332, 0.782, 6.256], [10.494, 8.426, 7.545], [4.264, 2.054, 9.113], [10.331, 9.633, 8.635], [9.469, 2.91, 8.361], [9.201, 4.568, 10.554], [4.723, 3.605, 8.961], [5.552, 5.566, 10.638], [5.394, 0.89, 9.294], [10.488, 4.592, 6.657], [1.016, 7.548, 5.246], [10.136, 3.573, 9.68], [3.54, 8.05, 5.874], [9.413, 3.357, 6.801], [4.509, 5.777, 11.89], [10.408, 7.795, 11.848], [0.295, 0.471, 7.859], [10.459, 2.305, 10.669], [10.304, 8.426, 5.915], [4.497, 9.19, 13.008], [1.853, 0.997, 5.82], [0.67, 9.13, 11.376], [5.163, 6.076, 13.313], [3.911, 2.736, 11.952], [7.886, 3.718, 12.719], [9.739, 1.365, 11.802], [9.912, 2.078, 5.933], [6.963, 6.157, 5.877], [6.856, 3.27, 10.336], [0.887, 4.481, 9.133], [3.625, 4.202, 5.978], [1.872, 6.428, 7.378], [2.082, 9.217, 12.124], [7.755, 8.481, 9.225], [3.929, 9.431, 10.329], [5.985, 4.413, 9.59], [10.314, 1.727, 13.256], [3.558, 1.579, 7.747], [3.666, 2.724, 5.289], [5.494, 2.362, 12.327], [5.114, 9.784, 9.3], [2.943, 2.09, 13.104], [4.324, 0.111, 5.673], [2.386, 6.914, 5.894], [5.187, 4.408, 6.346], [7.48, 7.823, 7.78], [8.795, 7.58, 11.852], [4.714, 9.126, 6.218], [2.556, 3.998, 7.202], [8.092, 1.392, 11.707], [9.062, 4.729, 12.174], [7.044, 2.646, 11.816], [10.14, 10.324, 11.684], [6.7, 4.818, 6.723], [1.29, 4.928, 7.613], [8.518, 6.179, 12.584], [8.794, 9.731, 9.091], [6.55, 6.22, 22.564], [1.3, 8.974, 20.803], [1.702, 1.377, 18.014], [1.292, 6.246, 20.612], [1.223, 10.163, 17.155], [9.025, 5.558, 16.709], [0.057, 4.479, 12.743], [4.804, 8.976, 20.791], [4.802, 1.0, 20.606], [6.55, 0.97, 22.559], [8.042, 8.75, 12.661], [3.048, 6.221, 22.557], [10.053, 10.094, 21.1], [8.298, 2.257, 22.196], [6.619, 8.892, 15.182], [8.299, 7.506, 22.193], [10.097, 8.895, 17.304], [10.401, 2.303, 18.176], [5.252, 0.505, 16.694], [4.8, 2.258, 22.19], [4.799, 3.724, 20.801], [4.903, 1.292, 18.6], [6.55, 5.561, 18.85], [10.05, 8.658, 22.628], [8.354, 2.938, 16.898], [8.532, 1.386, 18.502], [6.548, 8.661, 22.615], [4.64, 6.26, 18.48], [4.8, 7.51, 22.185], [9.737, 10.266, 18.86], [6.548, 3.411, 22.624], [4.873, 2.839, 15.687], [1.296, 3.721, 20.8], [10.047, 6.216, 22.564], [8.306, 8.97, 20.803], [8.089, 9.847, 14.276], [10.045, 4.84, 21.093], [10.046, 3.409, 22.621], [4.263, 5.382, 16.685], [10.166, 7.442, 18.781], [8.445, 6.324, 18.487], [3.046, 4.842, 21.093], [7.899, 10.882, 16.879], [3.053, 8.66, 22.614], [2.842, 8.889, 17.322], [10.053, 0.968, 22.572], [1.097, 3.185, 13.736], [3.429, 9.244, 15.467], [3.047, 3.41, 22.62], [3.053, 10.093, 21.089], [8.305, 0.995, 20.615], [4.801, 6.246, 20.608], [8.04, 8.095, 17.619], [1.298, 2.257, 22.192], [3.054, 0.969, 22.557], [1.444, 4.548, 17.187], [6.38, 10.2, 19.013], [10.011, 4.912, 18.949], [6.719, 2.028, 16.095], [6.55, 4.842, 21.095], [8.296, 3.717, 20.8], [1.297, 7.508, 22.192], [3.177, 10.438, 18.773], [6.572, 2.271, 18.39], [8.297, 6.245, 20.611], [1.365, 6.233, 18.488], [4.968, 7.988, 17.285], [3.391, 2.564, 18.174], [1.295, 0.999, 20.611], [7.08, 1.117, 14.423], [6.556, 10.093, 21.09], [6.525, 9.288, 17.22], [2.988, 7.522, 18.802], [4.874, 7.718, 14.609], [2.324, 1.842, 16.052], [3.273, 3.8, 16.344], [3.862, 0.737, 14.735], [3.097, 5.072, 19.053], [10.483, 3.423, 15.314], [1.293, 7.628, 16.918], [3.58, 7.091, 11.548], [2.571, 4.255, 14.735], [9.514, 9.225, 15.418], [10.003, 3.984, 16.983]]}, "run_times": ["melt and quench of 2 cells with the learned potential PET-MAD, 64 runs (156 atoms): 2,221 to 5,518 s each on 4 vCPUs (AMD EPYC, Intel Xeon).", "r²SCAN relaxation, 127 runs (156 atoms): 96 to 543 s each on 16 vCPUs (AMD EPYC, Intel Xeon).", "HSE06 single point, 4 runs (156 atoms): 345 to 803 s each on 16 vCPUs (AMD EPYC, Intel Xeon)."]}